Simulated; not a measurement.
{"property": "capture of carriers at a defect's level", "host": "zinc-blende BAs", "formula": "BAs", "space_group": "F-43m", "defect": "Mn on a site of B", "symbol": "Mn_B", "level": "(+1/0)", "series": ["Capture at the levels of Mn_B in zinc-blende BAs", "Capture at the (+1/0) level of Mn_B in zinc-blende BAs, alone and with a neighbouring defect", "Capture at the (+1/0) level of defects on a site of B in zinc-blende BAs", "Capture at the (+1/0) level of Mn on a cation's site, in several hosts"], "method": "Every value is calculated by DFT, and not measured, in our plane-wave PAW DFT code. Each is under its method's name: the screened hybrid HSE06; DD-r²SCAN, which is r²SCAN with a share of 1/ε∞ = 0.107 of unscreened exact exchange; the middle-range hybrid HISS; or plain r²SCAN, whose gap is too narrow. The cell has 216 sites, on r²SCAN's lattice, with a shifted 2×2×2 k-mesh and smooth cutoffs centred on 360 eV (HSE06 and HISS) and 480 eV (DD-r²SCAN and r²SCAN). The defect's runs and the band edges take large frozen cores for As. Each charge's start came from a search of many sites, shapes and spins in r²SCAN and HSE06. HSE06 relaxed those starts. To find two states that a downhill path joins, one charge's structure is then given the other charge and relaxed. Each method relaxed both states at those spins, and followed each along the line through the minima, with closed shells kept unpolarised. Lower electronic states were searched for at both minima's structures, and not at the other points. The points take a looser SCF tolerance than the default, which moved a test's energy by under 0.2 meV. Where the carrier leaves its orbital on the defect, the difference of the two curves is extended as a straight line. Levels have Kumagai and Oba's correction (Phys. Rev. B 89, 195205), and count from that method's own band edges. The ions beyond the cell are added, as a second vibration that a point charge displaces, to the relaxation energies, Huang–Rhys factors, light, barriers and cross-sections. Cross-sections follow Alkauskas, Yan and Van de Walle (Phys. Rev. B 90, 075202), on each method's anharmonic curves. All take HSE06's electron–phonon coupling with the bands within 26 meV of the edge, uncorrected for the cell's charge, and a point charge's Sommerfeld factor at HSE06's harmonic mean mass. That analysis is by our own code. There is no spin–orbit coupling, dispersion term, vibrational entropy or narrowing of the gap by vibrations.", "lab_check": {"result": "This kind missed most of the marks that were set before it was compared with measurements. Only its levels passed. The figures are HSE06's, mostly for Si, Ge and GaN, and no gate oxide or silicon nitride was checked.", "levels": "Passed in HSE06 and DD-r²SCAN, and missed in the other two. 55 of 57 were found, and missed by 0.13 eV on average (10% of the gap), and by up to 0.67. DD-r²SCAN's missed by 0.13, HISS's by 0.18 and r²SCAN's by 0.28. Differences within a host missed by 0.14 eV, which is 90% of their mean size, though those over 0.2 eV had the right sign in 93% of pairs. The only three in oxides (Ga₂O₃ and ZnO) were all about 0.4 eV too shallow (34 to 71% of their depth). HSE06's gaps of GaN and AlN are 8% too narrow, and the other hybrids' 5 to 16% too wide. Oxides' gaps may be further off.", "relaxation_energies": "Missed. 20 were too large by 0.17 eV on average (53% of the measured mean), as an offset and not a factor, and the other hybrids' were larger still. In GaN about 0.07 eV of that comes from how the measured ones are defined. Changes within a host were good to 28%, and those over 0.1 eV had the right sign in 96% of pairs. Ten phonon energies were 37% too low, largely as they leave out the ions beyond the cell.", "light": "Missed. All 16 energies were too low, by 0.45 eV on average (17%; DD-r²SCAN's missed by 12% and HISS's by 11%) and by up to 1.3 in ZnO, though changes over 0.2 eV within a host all had the right sign. Ten widths in GaN were within 11% on average, but their order was unreliable.", "cross_sections": "Missed badly. 30 of 44 got a value. The 16 that release under three times their relaxation energy were off by a median factor of 10, and by up to 10⁵. The other 14 were off by a median factor of about 6,000, and by up to 10¹⁰ or more, nearly all too low, as were all 7 at attractive centres.", "barriers": "Missed. The cross-sections' own had a value for only 11, which missed by 0.02 eV on average, or as much as their size. Of the 16 classical barriers on the curves, 8 were under 0.1 eV, and the rest were 0.12 to 2.3 eV. So a high barrier or a small cross-section here doesn't show that the real capture is slow."}, "known_error": "A random sample, of 69 levels of 25 defects, was repeated in HSE06 in a cell about twice as large, at one k-point. In gaps over 2 eV the levels moved by 0.3% of the gap on average, the relaxation energies by 1.5% of their mean and the barriers by 5% of theirs. In narrower gaps those were 1.3%, 7% and 27%, the last mostly in a few cases. Cross-sections typically moved under twofold, but at worst by over 10⁵ (in Ge). By the later, fuller set of those repeats, about one in nine distances between the minima, and one in seven Huang–Rhys factors, moved by 10% or more. Searching 26 crossings in all coordinates changed their barriers by about 20% of their mean, and lowered 5 by over 0.1 eV. In a small cell, VASP's HSE06 repeated 172 sums of the two relaxation energies to 0.3% of their mean in the wider gaps, and to 0.5% in the narrower. In one more it ended in another electronic state, and was 55% higher. A barrier that rests on an extended curve is rough. Searching 47 defects again, with three times the random moves, found a state that was over 0.1 eV lower at 5 of their 154 stable charges (3%), all in oxides.", "definitions": "Q is the mass-weighted distance along the straight line from the higher charge's minimum (x = 0) to the lower's (x = 1). A charge's relaxation energy is its energy at the other's structure above its own minimum. Its phonon energy is from the cell's curvature along Q about that minimum, and its Huang–Rhys factor counts the phonons in its relaxation. A barrier on the curves is the least classical energy at which the two states meet, with the carrier at its band's edge. Tunnelling or a crossing off the line can make a real activation energy far lower, and a repulsive centre's field adds to it. Marcus's is (released − λ)²/4λ, for the mean relaxation energy λ, where the two are within twofold. A capture is inverted if it releases more than the final charge's relaxation energy. Light's energies are vertical ones, between the level and that band's edge. They're given where they lie in the gap and both charges keep the carrier on the defect, and don't show that it glows. A width is at half height, for a Gaussian. It takes one vibration along the line for all those in the cell, and so is narrower than they would give wherever soft and stiff ones both take part. A cross-section is for direct capture by many phonons alone, into one final structure, and is the coefficient over √(3kT/m), with the density-of-states mass. It leaves out capture through excited or hydrogen-like states, other vibrations, Auger capture and light, so a real one can be far larger. The carrier is taken to be in its band, though many oxides trap holes by themselves. A host's atom between the sites, with an empty site beside it, has sometimes just swung aside by about 1 Å, with its bonds whole. A small v is a vacancy.", "notes_with_values_in_HSE06_unless_they_name_another_method": ["Some of these results are doubtful; see the notes after them."], "band_gap_eV": {"HSE06": 1.82, "DD-r²SCAN": 1.88, "HISS": 2.15, "r²SCAN": 1.38}, "level_above_valence_band_eV": {"HSE06": 0.04, "DD-r²SCAN": 0.09, "HISS": 0.07, "r²SCAN": 0.04}, "distance_between_the_minima_u½Å": {"HSE06": 1.24, "DD-r²SCAN": 1.21, "HISS": 1.66, "r²SCAN": 1.17}, "longest_move_of_an_atom_Å": {"HSE06": 0.05, "DD-r²SCAN": 0.05, "HISS": 0.08, "r²SCAN": 0.05}, "states": [{"charge": 1, "net_spin_μB": 3, "structure_in_HSE06": "One Mn lies on a 4-fold site of B, with 4 As at 2.33 Å.", "relaxation_energy_eV": {"HSE06": 0.07, "DD-r²SCAN": 0.07, "HISS": 0.09, "r²SCAN": 0.04}, "phonon_energy_meV": {"HSE06": 20, "DD-r²SCAN": 20, "HISS": 20, "r²SCAN": 13}, "Huang_Rhys_factor": {"HSE06": 3.3, "DD-r²SCAN": 3.3, "HISS": 4.3, "r²SCAN": 3.1}}, {"charge": 0, "net_spin_μB": 4, "structure_in_HSE06": "One Mn lies on a 4-fold site of B, with 4 As at 2.33 Å.", "relaxation_energy_eV": {"HSE06": 0.08, "DD-r²SCAN": 0.08, "HISS": 0.09, "r²SCAN": 0.06}, "phonon_energy_meV": {"HSE06": 21, "DD-r²SCAN": 22, "HISS": 19, "r²SCAN": 20}, "Huang_Rhys_factor": {"HSE06": 3.9, "DD-r²SCAN": 3.7, "HISS": 4.9, "r²SCAN": 3.0}}], "electron_capture": {"reaction": "Mn_B(+1) + e⁻ → Mn_B(0)", "centre": "attractive", "energy_released_eV": {"HSE06": 1.79, "DD-r²SCAN": 1.79, "HISS": 2.08, "r²SCAN": 1.34}, "barrier_rests_on_an_extended_curve_in": "HSE06, DD-r²SCAN, HISS and r²SCAN", "barrier_on_the_curves_eV": {"HSE06": "over 2.5", "DD-r²SCAN": "over 2.5", "HISS": "over 2.5", "r²SCAN": "over 2.5"}, "Marcus's_barrier_eV": {"HSE06": "over 2.5", "DD-r²SCAN": "over 2.5", "HISS": "over 2.5", "r²SCAN": "over 2.5"}, "emitted_light_eV": {"HSE06": 1.7, "DD-r²SCAN": 1.71, "HISS": 1.99, "r²SCAN": 1.27}, "its_width_at_0_K_eV": {"HSE06": 0.1, "DD-r²SCAN": 0.1, "r²SCAN": 0.09}, "absorbed_light_that_frees_the_carrier_eV": {"DD-r²SCAN": 1.86}, "doubts_on_the_cross_section": "In HSE06 the capture releases over three times its relaxation energy, where one vibration gives far too little, and other routes usually take over. An attractive centre often captures much faster through its hydrogen-like states.", "direct_multiphonon_cross_section_at_300_K_cm²": {"HSE06": "under 1e-24", "DD-r²SCAN": "under 1e-24", "HISS": "under 1e-24", "r²SCAN": "under 1e-24"}, "in_HSE06": {"coupling_eV_per_u½Å": 0.0059, "coupling_taken_at": "Mn_B(0)", "Sommerfeld_factor_at_300_K": 9.2}}, "hole_capture": {"reaction": "Mn_B(0) + h⁺ → Mn_B(+1)", "centre": "neutral", "energy_released_eV": {"HSE06": 0.04, "DD-r²SCAN": 0.09, "HISS": 0.07, "r²SCAN": 0.04}, "barrier_rests_on_an_extended_curve_in": "DD-r²SCAN", "barrier_on_the_curves_eV": {"HSE06": 0.0, "DD-r²SCAN": 0.0, "HISS": 0.0, "r²SCAN": 0.0}, "Marcus's_barrier_eV": {"HSE06": 0.0, "DD-r²SCAN": 0.0, "HISS": 0.0, "r²SCAN": 0.0}, "absorbed_light_that_frees_the_carrier_eV": {"HSE06": 0.12, "DD-r²SCAN": 0.17, "HISS": 0.16, "r²SCAN": 0.1}, "doubts_on_the_cross_section": "The coupling is that of one of several orbitals of nearly the same energy, so the carrier's own may differ.", "direct_multiphonon_cross_section_at_300_K_cm²": {"HSE06": 1.3e-14, "DD-r²SCAN": 3e-14, "HISS": 3.2e-14, "r²SCAN": 2.5e-14}, "its_range_among_the_hybrids_in_decades": 0.4, "in_HSE06": {"coupling_eV_per_u½Å": 0.035, "coupling_taken_at": "Mn_B(+1)", "Sommerfeld_factor_at_300_K": 1.0, "coefficient_at_300_K_cm³_per_s": 2.2e-07, "cross_section_cm²": {"150 K": 2.3e-14, "450 K": 8.8e-15}, "its_activation_energy_near_300_K_eV": -0.02}}, "agreement_between_methods": {"the_level_lies": {"in the gap's lower half": "HSE06, DD-r²SCAN, HISS and r²SCAN"}, "the_lower_barrier_on_the_curves_is": {"the hole's": "HSE06, DD-r²SCAN, HISS and r²SCAN"}, "the_electron's_capture_is": {"inverted": "HSE06, DD-r²SCAN, HISS and r²SCAN"}, "the_hole's_capture_is": {"not inverted": "HSE06, HISS and r²SCAN", "inverted": "DD-r²SCAN"}, "range_of_λ_among_the_hybrids_as_percent_of_its_mean": 19}, "atoms_in_HSE06": {"orbital_that_takes_the_carrier": "By Löwdin's projections at x = 0.5 and one k-point, which can make like atoms differ, it has 15% on As3 (mostly p), 11% on As4 (mostly p), 10% on Mn1 (mostly d) and 6% on As2 (mostly p), and 15% on the half of the atoms that is furthest from the defect.", "bonds_and_near_distances_that_change_most_Å_from_+1_to_0": ["As3–B6 2.040 → 2.059", "As1–B4 2.040 → 2.058", "As6–B3 2.059 → 2.042", "B5–As4 2.040 → 2.058", "B1–As5 2.059 → 2.042", "As2–B2 2.041 → 2.058"], "columns": "atom | place at x = 0, in Å from the defect's middle | move to x = 1, in Å | moments at x = 0 and 1, in μB | Bader charges likewise", "nearest_atoms": ["Mn1 | 0.00 0.00 0.00 | 0.00 0.00 0.00 | 3.78 3.93 | 0.81 0.83", "As1 | -1.39 1.33 -1.33 | 0.02 0.04 0.03 | -0.04 0.02 | -0.42 -0.43", "As2 | 1.39 -1.33 -1.32 | -0.02 -0.04 0.03 | -0.04 0.02 | -0.42 -0.43", "As3 | 1.39 1.33 1.33 | -0.02 0.04 -0.03 | -0.05 0.02 | -0.42 -0.43", "As4 | -1.39 -1.33 1.33 | 0.02 -0.04 -0.03 | -0.05 0.02 | -0.42 -0.43", "B1 | 2.46 2.44 0.00 | 0.01 0.03 0.01 | 0.00 0.01 | 0.21 0.23", "B2 | 2.46 0.01 -2.44 | -0.02 -0.01 0.03 | 0.00 0.01 | 0.21 0.21", "B3 | -2.46 -2.44 0.00 | -0.01 -0.03 0.01 | 0.00 0.01 | 0.21 0.23", "B4 | -2.46 -0.01 -2.44 | 0.02 0.01 0.03 | 0.00 0.00 | 0.21 0.21", "B5 | -2.46 0.01 2.44 | 0.02 -0.01 -0.03 | 0.00 0.01 | 0.21 0.21", "B6 | 2.46 -0.01 2.44 | -0.02 0.01 -0.03 | 0.00 0.00 | 0.21 0.21", "As5 | 3.63 3.62 1.20 | 0.01 0.01 -0.01 | -0.01 0.00 | -0.19 -0.20", "As6 | -3.63 -3.63 1.20 | -0.01 -0.01 0.00 | -0.01 0.00 | -0.19 -0.20"]}, "curves_in_HSE06": {"columns": "x | Q in u½Å | the cell's energy in eV above its own minimum, of Mn_B(+1) | of Mn_B(0). Brackets mark a point that the curve leaves out, as one charge's electrons are changing their state there or before it, and a dash one that wasn't obtained.", "points": ["-5.56 | -6.87 | 2.602 | –", "-4.12 | -5.09 | 1.404 | –", "-2.74 | -3.38 | 0.609 | –", "-1.38 | -1.71 | 0.151 | (0.207)", "0.00 | 0.00 | 0.000 | 0.082", "0.25 | 0.31 | 0.005 | 0.046", "0.50 | 0.62 | 0.018 | 0.020", "0.75 | 0.93 | 0.040 | 0.005", "1.00 | 1.24 | 0.068 | 0.000", "2.29 | 2.83 | (0.225) | 0.141", "3.67 | 4.54 | – | 0.601", "5.08 | 6.27 | – | 1.402", "6.54 | 8.08 | – | 2.604"]}, "host_crystal": {"primitive_cell_Å": ["2.3922 -2.3922 0.0000", "-2.3922 0.0000 -2.3922", "2.3922 2.3922 0.0000"], "supercell_matrix": [[-3, 0, 3], [-3, 0, -3], [-3, -6, -3]], "nearest_image_Å": 14.4, "means_over_directions_in_r²SCAN": {"optical_permittivity": 9.33, "static_permittivity": 9.39, "mean_longitudinal_optical_phonon_meV": 87}, "masses_of_one_band_and_valley_in_HSE06": {"electron": {"density_of_states": 0.35, "harmonic_mean": 0.28}, "hole": {"density_of_states": 0.47, "harmonic_mean": 0.22}}}, "notes_on_the_results": {"notes_with_values_in_HSE06_unless_they_name_another_method": ["Mn_B(+1) has opposed moments, and may be a broken-symmetry stand-in for its true spin state.", "In HISS the carrier changes its orbital on the defect between the minima. The curves keep to one orbital, so barriers beyond that change are less sure."]}, "run_times": ["HSE06 relaxation and search for lower electronic states in our DFT code, 3 runs (216 atoms): 67 to 107 s each on one H100.", "HSE06 in our DFT code: both charges' relaxations, the points of both curves, and the searches for lower electronic states (216 atoms): 408 s on one H100.", "HSE06 relaxation of the perfect supercell, and band edges in the primitive cell, in our DFT code (216 atoms): 18 s on one H100.", "HSE06 electron–phonon couplings with the band edges in our DFT code (216 atoms): 276 s on one H100.", "DD-r²SCAN in our DFT code: both charges' relaxations, the points of both curves, and the searches for lower electronic states (216 atoms): 745 s on one H100.", "DD-r²SCAN relaxation of the perfect supercell, and band edges in the primitive cell, in our DFT code (216 atoms): 16 s on one H100.", "HISS in our DFT code: both charges' relaxations, the points of both curves, and the searches for lower electronic states (216 atoms): 744 s on one H100.", "HISS relaxation of the perfect supercell, and band edges in the primitive cell, in our DFT code (216 atoms): 22 s on one H100.", "r²SCAN in our DFT code: both charges' relaxations, the points of both curves, and the searches for lower electronic states (216 atoms): 4,237 s on 32 vCPUs (AMD EPYC 9755).", "r²SCAN relaxation of the perfect supercell, and band edges in the primitive cell, in our DFT code (216 atoms): 63 s on 32 vCPUs (AMD EPYC 9755)."]}